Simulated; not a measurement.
{"material": "amorphous P₀.₇La₀.₃O₂.₂ on 4H-SiC", "family": "amorphous insulators on GaN and silicon carbide", "design": {"channel": "4H-SiC", "host": "P", "guest": "La", "share": 0.3, "nitrogen": 0}, "what": "one periodic stack of amorphous P₀.₇La₀.₃O₂.₂ and 4H-SiC(0001), with two interfaces", "formula": "La9C120H24O78P21Si120", "method": "Quenched from the melt with the learned potential PET-MAD, and partly relaxed in r²SCAN with the channel's inner planes held. The barriers use this stack's line-up, HSE06 edges for the channel, and dielectric-dependent PBE0 edges for the vibrating glass. The channel is two mirrored halves, whose backs are capped with hydrogen and face each other across a gap.", "check_against_measurements": {"summary": "Barriers for holes were compared with 18 photoemission values from three groups, mostly of simple oxides on GaN. A change of insulator within one group's values was 0.63 eV off, against 1.03 eV for predicting no change, but among the metal oxides alone it was hardly better than predicting no change. Barriers for electrons failed the same check (1.6 eV off, no better than no change), and oxynitrides, the interface's own dipole and the other properties are unchecked.", "properties": {"barrier for holes": {"bar": "missed, with an error in a change of 0.63 eV, where 0.5 was allowed and predicting no change gives 1.03", "least_change_taken_as_resolved": "0.65 eV"}}, "failed": {"barrier for electrons": "an error in a change of 1.63 eV, against a bar of 0.50 and 1.60 for predicting no change"}}, "known_limit": "Against 12 measured cases on GaN and SiC, ten of this method's conduction edges were within about 0.8 eV, as often high as low. MgO's was about 3 eV too low, and that of an oxide of Al and Ti 1.5 eV too high. So a change in the barrier for electrons between insulators was no better than predicting none.", "caveats": ["By our own rule, a cell is partly crystallised if its cations' strongest Bragg peak is over half a perfect crystal's. Glassy ones have 0.15 to 0.4 of it, and some lie between.", "The hybrid's gaps of these glasses can miss those of real films by about 2 eV either way. Silica's is 9.9 eV against a measured 8.9 (Afanas'ev and Stesmans, 2000), and MgO's barriers on GaN are 2.3 eV for holes and 0.1 for electrons, against a measured 1.2 and 2.8 (Supardan and colleagues, 2019)."], "quench_ps": 13.8, "partly_crystallised": false, "strongest_bragg_peak_of_the_cations": 0.192, "barriers_ev": {"electrons": 3.818, "holes": 1.794}, "r2scan_gap_at_one_k_point_ev": 2.652, "largest_force_left_ev_angstrom": 0.207, "structure_from_learned_potential": {"lattice_angstrom": [[9.228, 5.328, 0.0], [-9.228, 5.328, 0.0], [0.0, 0.0, 45.768]], "sites_fractional": [["Si", 0.9911, 0.4988, 0.5992], ["Si", 0.1654, 0.8339, 0.5963], ["Si", 0.0012, 0.0008, 0.5967], ["Si", 0.1697, 0.3399, 0.599], ["Si", 0.3281, 0.6623, 0.598], ["Si", 0.3359, 0.1712, 0.6005], ["Si", 0.502, 0.4991, 0.599], ["Si", 0.665, 0.836, 0.5982], ["Si", 0.502, 0.0018, 0.5975], ["Si", 0.6635, 0.3349, 0.602], ["Si", 0.8337, 0.6689, 0.5968], ["Si", 0.8307, 0.1674, 0.5973], ["C", 0.1629, 0.6654, 0.5852], ["C", 0.334, 0.0012, 0.586], ["C", 0.1665, 0.1699, 0.5863], ["C", 0.3346, 0.501, 0.5846], ["C", 0.4967, 0.8315, 0.5852], ["C", 0.5003, 0.333, 0.585], ["C", 0.6677, 0.6711, 0.5857], ["C", 0.8333, 0.001, 0.5851], ["C", 0.6664, 0.1695, 0.5849], ["C", 0.8277, 0.5005, 0.585], ["C", 0.0002, 0.835, 0.5832], ["C", 0.9991, 0.334, 0.5859], ["Si", 0.1658, 0.6662, 0.5436], ["Si", 0.334, 0.0008, 0.5439], ["Si", 0.1672, 0.168, 0.544], ["Si", 0.3335, 0.4997, 0.5435], ["Si", 0.4992, 0.8325, 0.5435], ["Si", 0.5004, 0.3331, 0.5442], ["Si", 0.6666, 0.6672, 0.5437], ["Si", 0.8333, 0.0001, 0.5433], ["Si", 0.6665, 0.168, 0.5437], ["Si", 0.8315, 0.4995, 0.5439], ["Si", 0.9999, 0.8333, 0.5425], ["Si", 0.9998, 0.3333, 0.5439], ["C", 0.1667, 0.5, 0.5301], ["C", 0.3333, 0.8333, 0.5301], ["C", 0.1667, 1.0, 0.5301], ["C", 0.3333, 0.3333, 0.5301], ["C", 0.5, 0.6667, 0.5301], ["C", 0.5, 0.1667, 0.5301], ["C", 0.6667, 0.5, 0.5301], ["C", 0.8333, 0.8333, 0.5301], ["C", 0.6667, 1.0, 0.5301], ["C", 0.8333, 0.3333, 0.5301], ["C", 0.0, 0.6667, 0.5301], ["C", 0.0, 0.1667, 0.5301], ["Si", 0.1667, 0.5, 0.4887], ["Si", 0.3333, 0.8333, 0.4887], ["Si", 0.1667, 1.0, 0.4887], ["Si", 0.3333, 0.3333, 0.4887], ["Si", 0.5, 0.6667, 0.4887], ["Si", 0.5, 0.1667, 0.4887], ["Si", 0.6667, 0.5, 0.4887], ["Si", 0.8333, 0.8333, 0.4887], ["Si", 0.6667, 1.0, 0.4887], ["Si", 0.8333, 0.3333, 0.4887], ["Si", 0.0, 0.6667, 0.4887], ["Si", 0.0, 0.1667, 0.4887], ["C", 0.1667, 0.6667, 0.475], ["C", 0.3333, 0.0, 0.475], ["C", 0.1667, 0.1667, 0.475], ["C", 0.3333, 0.5, 0.475], ["C", 0.5, 0.8333, 0.475], ["C", 0.5, 0.3333, 0.475], ["C", 0.6667, 0.6667, 0.475], ["C", 0.8333, 0.0, 0.475], ["C", 0.6667, 0.1667, 0.475], ["C", 0.8333, 0.5, 0.475], ["C", 0.0, 0.8333, 0.475], ["C", 0.0, 0.3333, 0.475], ["Si", 0.1667, 0.6667, 0.4337], ["Si", 0.3333, 0.0, 0.4337], ["Si", 0.1667, 0.1667, 0.4337], ["Si", 0.3333, 0.5, 0.4337], ["Si", 0.5, 0.8333, 0.4337], ["Si", 0.5, 0.3333, 0.4337], ["Si", 0.6667, 0.6667, 0.4337], ["Si", 0.8333, 0.0, 0.4337], ["Si", 0.6667, 0.1667, 0.4337], ["Si", 0.8333, 0.5, 0.4337], ["Si", 0.0, 0.8333, 0.4337], ["Si", 0.0, 0.3333, 0.4337], ["C", 1.0, 0.5, 0.4201], ["C", 0.1667, 0.8333, 0.4201], ["C", 0.0, 0.0, 0.4201], ["C", 0.1667, 0.3333, 0.4201], ["C", 0.3333, 0.6667, 0.4201], ["C", 0.3333, 0.1667, 0.4201], ["C", 0.5, 0.5, 0.4201], ["C", 0.6667, 0.8333, 0.4201], ["C", 0.5, 1.0, 0.4201], ["C", 0.6667, 0.3333, 0.4201], ["C", 0.8333, 0.6667, 0.4201], ["C", 0.8333, 0.1667, 0.4201], ["Si", 1.0, 0.5, 0.3787], ["Si", 0.1667, 0.8333, 0.3787], ["Si", 0.0, 0.0, 0.3787], ["Si", 0.1667, 0.3333, 0.3787], ["Si", 0.3333, 0.6667, 0.3787], ["Si", 0.3333, 0.1667, 0.3787], ["Si", 0.5, 0.5, 0.3787], ["Si", 0.6667, 0.8333, 0.3787], ["Si", 0.5, 1.0, 0.3787], ["Si", 0.6667, 0.3333, 0.3787], ["Si", 0.8333, 0.6667, 0.3787], ["Si", 0.8333, 0.1667, 0.3787], ["C", 0.1667, 0.6667, 0.3649], ["C", 0.3333, 0.0, 0.3649], ["C", 0.1667, 0.1667, 0.3649], ["C", 0.3333, 0.5, 0.3649], ["C", 0.5, 0.8333, 0.3649], ["C", 0.5, 0.3333, 0.3649], ["C", 0.6667, 0.6667, 0.3649], ["C", 0.8333, 0.0, 0.3649], ["C", 0.6667, 0.1667, 0.3649], ["C", 0.8333, 0.5, 0.3649], ["C", 0.0, 0.8333, 0.3649], ["C", 0.0, 0.3333, 0.3649], ["H", 0.1667, 0.6667, 0.3416], ["H", 0.3333, 0.0, 0.3416], ["H", 0.1667, 0.1667, 0.3416], ["H", 0.3333, 0.5, 0.3416], ["H", 0.5, 0.8333, 0.3416], ["H", 0.5, 0.3333, 0.3416], ["H", 0.6667, 0.6667, 0.3416], ["H", 0.8333, 0.0, 0.3416], ["H", 0.6667, 0.1667, 0.3416], ["H", 0.8333, 0.5, 0.3416], ["H", 0.0, 0.8333, 0.3416], ["H", 0.0, 0.3333, 0.3416], ["Si", 0.9927, 0.5007, 0.999], ["Si", 0.1662, 0.839, 0.9983], ["Si", 0.9974, 0.0029, 0.002], ["Si", 0.1581, 0.3267, 0.9989], ["Si", 0.3318, 0.6677, 0.9973], ["Si", 0.3309, 0.1688, 0.0002], ["Si", 0.5031, 0.5037, 0.0001], ["Si", 0.6622, 0.8324, 0.0031], ["Si", 0.4998, 0.0008, 0.9988], ["Si", 0.6686, 0.3344, 0.0008], ["Si", 0.8296, 0.6718, 0.0018], ["Si", 0.8314, 0.1638, 0.0017], ["C", 0.1631, 0.6676, 0.0112], ["C", 0.3326, 0.0014, 0.013], ["C", 0.1641, 0.1675, 0.0147], ["C", 0.3298, 0.4968, 0.0108], ["C", 0.4959, 0.8327, 0.0139], ["C", 0.5018, 0.3361, 0.0131], ["C", 0.6636, 0.6671, 0.0157], ["C", 0.8297, 0.9983, 0.0154], ["C", 0.6665, 0.1675, 0.0136], ["C", 0.8311, 0.5039, 0.0138], ["C", 0.9993, 0.8357, 0.0132], ["C", 0.9974, 0.3357, 0.0132], ["Si", 0.1663, 0.6671, 0.054], ["Si", 0.333, 0.9997, 0.0545], ["Si", 0.1664, 0.1672, 0.0554], ["Si", 0.3325, 0.4992, 0.0541], ["Si", 0.4987, 0.8332, 0.055], ["Si", 0.5005, 0.334, 0.055], ["Si", 0.6658, 0.6663, 0.0562], ["Si", 0.8326, 0.9997, 0.0561], ["Si", 0.6663, 0.1665, 0.0551], ["Si", 0.8331, 0.5007, 0.0553], ["Si", 0.0005, 0.8339, 0.0551], ["Si", 1.0, 0.3343, 0.0549], ["C", 0.1667, 0.5, 0.0686], ["C", 0.3333, 0.8333, 0.0686], ["C", 0.1667, 1.0, 0.0686], ["C", 0.3333, 0.3333, 0.0686], ["C", 0.5, 0.6667, 0.0686], ["C", 0.5, 0.1667, 0.0686], ["C", 0.6667, 0.5, 0.0686], ["C", 0.8333, 0.8333, 0.0686], ["C", 0.6667, 1.0, 0.0686], ["C", 0.8333, 0.3333, 0.0686], ["C", 0.0, 0.6667, 0.0686], ["C", 0.0, 0.1667, 0.0686], ["Si", 0.1667, 0.5, 0.11], ["Si", 0.3333, 0.8333, 0.11], ["Si", 0.1667, 1.0, 0.11], ["Si", 0.3333, 0.3333, 0.11], ["Si", 0.5, 0.6667, 0.11], ["Si", 0.5, 0.1667, 0.11], ["Si", 0.6667, 0.5, 0.11], ["Si", 0.8333, 0.8333, 0.11], ["Si", 0.6667, 1.0, 0.11], ["Si", 0.8333, 0.3333, 0.11], ["Si", 0.0, 0.6667, 0.11], ["Si", 0.0, 0.1667, 0.11], ["C", 0.1667, 0.6667, 0.1238], ["C", 0.3333, 0.0, 0.1238], ["C", 0.1667, 0.1667, 0.1238], ["C", 0.3333, 0.5, 0.1238], ["C", 0.5, 0.8333, 0.1238], ["C", 0.5, 0.3333, 0.1238], ["C", 0.6667, 0.6667, 0.1238], ["C", 0.8333, 0.0, 0.1238], ["C", 0.6667, 0.1667, 0.1238], ["C", 0.8333, 0.5, 0.1238], ["C", 0.0, 0.8333, 0.1238], ["C", 0.0, 0.3333, 0.1238], ["Si", 0.1667, 0.6667, 0.1651], ["Si", 0.3333, 0.0, 0.1651], ["Si", 0.1667, 0.1667, 0.1651], ["Si", 0.3333, 0.5, 0.1651], ["Si", 0.5, 0.8333, 0.1651], ["Si", 0.5, 0.3333, 0.1651], ["Si", 0.6667, 0.6667, 0.1651], ["Si", 0.8333, 0.0, 0.1651], ["Si", 0.6667, 0.1667, 0.1651], ["Si", 0.8333, 0.5, 0.1651], ["Si", 0.0, 0.8333, 0.1651], ["Si", 0.0, 0.3333, 0.1651], ["C", 1.0, 0.5, 0.1787], ["C", 0.1667, 0.8333, 0.1787], ["C", 0.0, 0.0, 0.1787], ["C", 0.1667, 0.3333, 0.1787], ["C", 0.3333, 0.6667, 0.1787], ["C", 0.3333, 0.1667, 0.1787], ["C", 0.5, 0.5, 0.1787], ["C", 0.6667, 0.8333, 0.1787], ["C", 0.5, 1.0, 0.1787], ["C", 0.6667, 0.3333, 0.1787], ["C", 0.8333, 0.6667, 0.1787], ["C", 0.8333, 0.1667, 0.1787], ["Si", 1.0, 0.5, 0.2201], ["Si", 0.1667, 0.8333, 0.2201], ["Si", 0.0, 0.0, 0.2201], ["Si", 0.1667, 0.3333, 0.2201], ["Si", 0.3333, 0.6667, 0.2201], ["Si", 0.3333, 0.1667, 0.2201], ["Si", 0.5, 0.5, 0.2201], ["Si", 0.6667, 0.8333, 0.2201], ["Si", 0.5, 1.0, 0.2201], ["Si", 0.6667, 0.3333, 0.2201], ["Si", 0.8333, 0.6667, 0.2201], ["Si", 0.8333, 0.1667, 0.2201], ["C", 0.1667, 0.6667, 0.2338], ["C", 0.3333, 0.0, 0.2338], ["C", 0.1667, 0.1667, 0.2338], ["C", 0.3333, 0.5, 0.2338], ["C", 0.5, 0.8333, 0.2338], ["C", 0.5, 0.3333, 0.2338], ["C", 0.6667, 0.6667, 0.2338], ["C", 0.8333, 0.0, 0.2338], ["C", 0.6667, 0.1667, 0.2338], ["C", 0.8333, 0.5, 0.2338], ["C", 0.0, 0.8333, 0.2338], ["C", 0.0, 0.3333, 0.2338], ["H", 0.1667, 0.6667, 0.2572], ["H", 0.3333, 0.0, 0.2572], ["H", 0.1667, 0.1667, 0.2572], ["H", 0.3333, 0.5, 0.2572], ["H", 0.5, 0.8333, 0.2572], ["H", 0.5, 0.3333, 0.2572], ["H", 0.6667, 0.6667, 0.2572], ["H", 0.8333, 0.0, 0.2572], ["H", 0.6667, 0.1667, 0.2572], ["H", 0.8333, 0.5, 0.2572], ["H", 0.0, 0.8333, 0.2572], ["H", 0.0, 0.3333, 0.2572], ["O", 0.2361, 0.5918, 0.7302], ["O", 0.903, 0.1919, 0.8614], ["P", 0.2424, 0.5089, 0.6559], ["O", 0.4723, 0.6767, 0.8807], ["P", 0.1001, 0.4685, 0.744], ["O", 0.281, 0.2889, 0.9019], ["O", 0.3284, 0.1843, 0.9658], ["O", 0.6749, 0.5314, 0.7518], ["O", 0.0529, 0.5193, 0.7704], ["O", 0.1838, 0.0612, 0.8106], ["O", 0.9217, 0.9548, 0.8309], ["P", 0.2537, 0.2804, 0.8699], ["O", 0.0664, 0.2175, 0.8181], ["O", 0.8297, 0.2998, 0.9234], ["P", 0.0742, 0.0741, 0.8282], ["O", 0.8721, 0.6673, 0.7151], ["O", 0.1386, 0.8349, 0.6331], ["O", 0.8139, 0.8019, 0.7618], ["O", 0.863, 0.7006, 0.634], ["P", 0.5458, 0.1027, 0.8665], ["O", 0.3219, 0.0005, 0.9214], ["O", 0.9689, 0.4871, 0.6334], ["La", 0.1273, 0.6803, 0.8088], ["O", 0.9763, 0.3816, 0.7229], ["O", 0.4693, 0.9125, 0.7378], ["O", 0.6641, 0.3304, 0.6373], ["P", 0.0032, 0.8364, 0.6444], ["O", 0.0492, 0.6904, 0.8625], ["O", 0.8243, 0.8786, 0.6999], ["P", 0.2838, 0.3311, 0.7537], ["O", 0.0175, 0.8337, 0.6775], ["La", 0.4645, 0.2291, 0.8138], ["P", 0.8225, 0.4116, 0.9415], ["La", 0.7528, 0.9011, 0.8701], ["O", 0.1528, 0.3592, 0.7576], ["O", 0.1572, 0.8506, 0.9625], ["P", 0.9258, 0.8292, 0.7065], ["O", 0.0852, 0.5157, 0.8921], ["P", 0.6769, 0.686, 0.9511], ["O", 0.528, 0.0, 0.6338], ["P", 0.3922, 0.9718, 0.7557], ["O", 0.6931, 0.4063, 0.7053], ["P", 0.7033, 0.5411, 0.7183], ["O", 0.1332, 0.1175, 0.8615], ["O", 0.3661, 0.396, 0.7262], ["La", 0.868, 0.362, 0.6751], ["O", 0.2198, 0.1292, 0.6936], ["O", 0.3344, 0.1735, 0.6351], ["O", 0.1169, 0.2892, 0.9629], ["O", 0.1234, 0.4997, 0.6742], ["P", 0.1642, 0.8915, 0.9286], ["La", 0.4476, 0.8433, 0.9263], ["O", 0.4866, 0.1123, 0.7716], ["O", 0.2665, 0.862, 0.7737], ["P", 0.9788, 0.1465, 0.9503], ["O", 0.3013, 0.6273, 0.8328], ["O", 0.1533, 0.742, 0.9165], ["O", 0.0053, 0.4167, 0.8312], ["O", 0.5119, 0.0041, 0.9641], ["O", 0.6618, 0.8115, 0.9665], ["O", 0.1838, 0.3678, 0.6355], ["P", 0.6642, 0.0035, 0.6479], ["O", 0.3978, 0.0383, 0.8522], ["O", 0.9891, 0.0198, 0.9663], ["O", 0.958, 0.4912, 0.9629], ["O", 0.5139, 0.5031, 0.6334], ["O", 0.6161, 0.5903, 0.7012], ["P", 0.7611, 0.6142, 0.826], ["O", 0.8114, 0.6876, 0.9655], ["O", 0.9065, 0.6751, 0.811], ["O", 0.3086, 0.6439, 0.6342], ["O", 0.5376, 0.6669, 0.7601], ["La", 0.4709, 0.711, 0.7158], ["O", 0.6507, 0.6167, 0.8015], ["O", 0.7883, 0.5051, 0.9221], ["O", 0.5842, 0.008, 0.8862], ["La", 0.4631, 0.2738, 0.9262], ["O", 0.8054, 0.1419, 0.6345], ["La", 0.8285, 0.3952, 0.8728], ["O", 0.3645, 0.5251, 0.6749], ["O", 0.6675, 0.868, 0.6349], ["O", 0.1903, 0.1536, 0.7485], ["O", 0.3078, 0.7686, 0.876], ["O", 0.3393, 0.6743, 0.9625], ["P", 0.4138, 0.722, 0.8549], ["O", 0.5705, 0.2316, 0.8873], ["O", 0.1732, 0.3665, 0.8619], ["O", 0.3636, 0.3478, 0.7814], ["P", 0.1411, 0.6712, 0.885], ["O", 0.0454, 0.9086, 0.9176], ["O", 0.056, 0.9161, 0.7274], ["P", 0.2039, 0.066, 0.723], ["O", 0.3822, 0.3291, 0.8505], ["O", 0.5428, 0.5358, 0.9631], ["La", 0.4517, 0.3445, 0.671], ["O", 0.7479, 0.6919, 0.8522], ["O", 0.6851, 0.3398, 0.9643], ["P", 0.0278, 0.2982, 0.843], ["O", 0.8461, 0.1475, 0.9661], ["O", 0.9994, 0.9723, 0.6339], ["O", 0.6763, 0.7091, 0.9196], ["O", 0.9575, 0.1234, 0.9189], ["O", 0.5434, 0.8479, 0.8402], ["O", 0.6584, 0.1839, 0.8423], ["P", 0.6761, 0.6727, 0.7693], ["O", 0.3215, 0.0255, 0.7286], ["O", 0.6661, 0.0172, 0.6798], ["O", 0.6974, 0.4522, 0.8325]]}, "structure_after_r2scan": {"lattice_angstrom": [[9.228, 5.328, 0.0], [-9.228, 5.328, 0.0], [0.0, 0.0, 45.768]], "sites_fractional": [["Si", 0.9909, 0.4947, 0.6003], ["Si", 0.1659, 0.8328, 0.597], ["Si", 0.0015, 0.9999, 0.5968], ["Si", 0.1702, 0.3405, 0.5993], ["Si", 0.3326, 0.6627, 0.5981], ["Si", 0.335, 0.1702, 0.6003], ["Si", 0.5033, 0.498, 0.599], ["Si", 0.6659, 0.8345, 0.5979], ["Si", 0.5033, 0.001, 0.5978], ["Si", 0.6624, 0.3323, 0.602], ["Si", 0.8341, 0.6676, 0.5973], ["Si", 0.8319, 0.1664, 0.5969], ["C", 0.1643, 0.664, 0.5862], ["C", 0.3347, 0.9999, 0.5862], ["C", 0.1661, 0.1697, 0.5862], ["C", 0.3355, 0.5002, 0.5845], ["C", 0.4982, 0.8314, 0.5849], ["C", 0.5, 0.3316, 0.5846], ["C", 0.6687, 0.6702, 0.5855], ["C", 0.834, 0.9997, 0.5847], ["C", 0.667, 0.1681, 0.5848], ["C", 0.8291, 0.4996, 0.5855], ["C", 0.001, 0.834, 0.5833], ["C", 0.9999, 0.3326, 0.5856], ["Si", 0.1658, 0.6657, 0.5442], ["Si", 0.3343, 0.0005, 0.5441], ["Si", 0.167, 0.1681, 0.5442], ["Si", 0.3336, 0.4994, 0.5437], ["Si", 0.4994, 0.8325, 0.5436], ["Si", 0.5003, 0.3328, 0.5442], ["Si", 0.6669, 0.6671, 0.5439], ["Si", 0.8336, 0.9998, 0.5433], ["Si", 0.6664, 0.1678, 0.5438], ["Si", 0.8317, 0.4994, 0.5443], ["Si", 1.0, 0.8331, 0.5428], ["Si", 1.0, 0.3332, 0.544], ["C", 0.1667, 0.5, 0.5301], ["C", 0.3333, 0.8333, 0.5301], ["C", 0.1667, 1.0, 0.5301], ["C", 0.3333, 0.3333, 0.5301], ["C", 0.5, 0.6667, 0.5301], ["C", 0.5, 0.1667, 0.5301], ["C", 0.6667, 0.5, 0.5301], ["C", 0.8333, 0.8333, 0.5301], ["C", 0.6667, 1.0, 0.5301], ["C", 0.8333, 0.3333, 0.5301], ["C", 0.0, 0.6667, 0.5301], ["C", 0.0, 0.1667, 0.5301], ["Si", 0.1667, 0.5, 0.4887], ["Si", 0.3333, 0.8333, 0.4887], ["Si", 0.1667, 1.0, 0.4887], ["Si", 0.3333, 0.3333, 0.4887], ["Si", 0.5, 0.6667, 0.4887], ["Si", 0.5, 0.1667, 0.4887], ["Si", 0.6667, 0.5, 0.4887], ["Si", 0.8333, 0.8333, 0.4887], ["Si", 0.6667, 1.0, 0.4887], ["Si", 0.8333, 0.3333, 0.4887], ["Si", 0.0, 0.6667, 0.4887], ["Si", 0.0, 0.1667, 0.4887], ["C", 0.1667, 0.6667, 0.475], ["C", 0.3333, 0.0, 0.475], ["C", 0.1667, 0.1667, 0.475], ["C", 0.3333, 0.5, 0.475], ["C", 0.5, 0.8333, 0.475], ["C", 0.5, 0.3333, 0.475], ["C", 0.6667, 0.6667, 0.475], ["C", 0.8333, 0.0, 0.475], ["C", 0.6667, 0.1667, 0.475], ["C", 0.8333, 0.5, 0.475], ["C", 0.0, 0.8333, 0.475], ["C", 0.0, 0.3333, 0.475], ["Si", 0.1667, 0.6667, 0.4337], ["Si", 0.3333, 0.0, 0.4337], ["Si", 0.1667, 0.1667, 0.4337], ["Si", 0.3333, 0.5, 0.4337], ["Si", 0.5, 0.8333, 0.4337], ["Si", 0.5, 0.3333, 0.4337], ["Si", 0.6667, 0.6667, 0.4337], ["Si", 0.8333, 0.0, 0.4337], ["Si", 0.6667, 0.1667, 0.4337], ["Si", 0.8333, 0.5, 0.4337], ["Si", 0.0, 0.8333, 0.4337], ["Si", 0.0, 0.3333, 0.4337], ["C", 1.0, 0.5, 0.4201], ["C", 0.1667, 0.8333, 0.4201], ["C", 0.0, 0.0, 0.4201], ["C", 0.1667, 0.3333, 0.4201], ["C", 0.3333, 0.6667, 0.4201], ["C", 0.3333, 0.1667, 0.4201], ["C", 0.5, 0.5, 0.4201], ["C", 0.6667, 0.8333, 0.4201], ["C", 0.5, 1.0, 0.4201], ["C", 0.6667, 0.3333, 0.4201], ["C", 0.8333, 0.6667, 0.4201], ["C", 0.8333, 0.1667, 0.4201], ["Si", 1.0, 0.5, 0.3787], ["Si", 0.1667, 0.8333, 0.3787], ["Si", 0.0, 0.0, 0.3787], ["Si", 0.1667, 0.3333, 0.3787], ["Si", 0.3333, 0.6667, 0.3787], ["Si", 0.3333, 0.1667, 0.3787], ["Si", 0.5, 0.5, 0.3787], ["Si", 0.6667, 0.8333, 0.3787], ["Si", 0.5, 1.0, 0.3787], ["Si", 0.6667, 0.3333, 0.3787], ["Si", 0.8333, 0.6667, 0.3787], ["Si", 0.8333, 0.1667, 0.3787], ["C", 0.1667, 0.6667, 0.3649], ["C", 0.3333, 0.0, 0.3649], ["C", 0.1667, 0.1667, 0.3649], ["C", 0.3333, 0.5, 0.3649], ["C", 0.5, 0.8333, 0.3649], ["C", 0.5, 0.3333, 0.3649], ["C", 0.6667, 0.6667, 0.3649], ["C", 0.8333, 0.0, 0.3649], ["C", 0.6667, 0.1667, 0.3649], ["C", 0.8333, 0.5, 0.3649], ["C", 0.0, 0.8333, 0.3649], ["C", 0.0, 0.3333, 0.3649], ["H", 0.1667, 0.6667, 0.3416], ["H", 0.3333, 0.0, 0.3416], ["H", 0.1667, 0.1667, 0.3416], ["H", 0.3333, 0.5, 0.3416], ["H", 0.5, 0.8333, 0.3416], ["H", 0.5, 0.3333, 0.3416], ["H", 0.6667, 0.6667, 0.3416], ["H", 0.8333, 0.0, 0.3416], ["H", 0.6667, 0.1667, 0.3416], ["H", 0.8333, 0.5, 0.3416], ["H", 0.0, 0.8333, 0.3416], ["H", 0.0, 0.3333, 0.3416], ["Si", 0.9948, 0.4998, 0.9991], ["Si", 0.1678, 0.8349, 0.9976], ["Si", 0.0008, 0.0023, 0.0018], ["Si", 0.1617, 0.3275, 0.9995], ["Si", 0.3335, 0.6663, 0.9979], ["Si", 0.3332, 0.1682, 0.9996], ["Si", 0.5042, 0.5023, 0.0003], ["Si", 0.6643, 0.8321, 0.0031], ["Si", 0.5018, 0.0013, 0.999], ["Si", 0.6705, 0.3337, 0.0007], ["Si", 0.8315, 0.6706, 0.0017], ["Si", 0.8347, 0.1632, 0.0015], ["C", 0.1647, 0.666, 0.0116], ["C", 0.3329, 0.9996, 0.0127], ["C", 0.1669, 0.1672, 0.0148], ["C", 0.3323, 0.4967, 0.0116], ["C", 0.4982, 0.8329, 0.014], ["C", 0.5035, 0.3351, 0.0131], ["C", 0.6655, 0.6666, 0.0158], ["C", 0.8321, 0.9973, 0.0154], ["C", 0.6692, 0.1672, 0.0136], ["C", 0.8328, 0.5033, 0.0139], ["C", 0.0018, 0.8346, 0.0129], ["C", 0.9994, 0.3354, 0.0135], ["Si", 0.1664, 0.6667, 0.0539], ["Si", 0.3328, 0.9993, 0.0542], ["Si", 0.1669, 0.1669, 0.0553], ["Si", 0.3329, 0.4989, 0.0541], ["Si", 0.4991, 0.8333, 0.0549], ["Si", 0.5007, 0.3337, 0.0547], ["Si", 0.6661, 0.6661, 0.0561], ["Si", 0.8328, 0.9995, 0.0559], ["Si", 0.667, 0.1665, 0.0549], ["Si", 0.8333, 0.5006, 0.0552], ["Si", 0.001, 0.8338, 0.0548], ["Si", 0.0001, 0.3342, 0.0548], ["C", 0.1667, 0.5, 0.0686], ["C", 0.3333, 0.8333, 0.0686], ["C", 0.1667, 1.0, 0.0686], ["C", 0.3333, 0.3333, 0.0686], ["C", 0.5, 0.6667, 0.0686], ["C", 0.5, 0.1667, 0.0686], ["C", 0.6667, 0.5, 0.0686], ["C", 0.8333, 0.8333, 0.0686], ["C", 0.6667, 1.0, 0.0686], ["C", 0.8333, 0.3333, 0.0686], ["C", 0.0, 0.6667, 0.0686], ["C", 0.0, 0.1667, 0.0686], ["Si", 0.1667, 0.5, 0.11], ["Si", 0.3333, 0.8333, 0.11], ["Si", 0.1667, 1.0, 0.11], ["Si", 0.3333, 0.3333, 0.11], ["Si", 0.5, 0.6667, 0.11], ["Si", 0.5, 0.1667, 0.11], ["Si", 0.6667, 0.5, 0.11], ["Si", 0.8333, 0.8333, 0.11], ["Si", 0.6667, 1.0, 0.11], ["Si", 0.8333, 0.3333, 0.11], ["Si", 0.0, 0.6667, 0.11], ["Si", 0.0, 0.1667, 0.11], ["C", 0.1667, 0.6667, 0.1238], ["C", 0.3333, 0.0, 0.1238], ["C", 0.1667, 0.1667, 0.1238], ["C", 0.3333, 0.5, 0.1238], ["C", 0.5, 0.8333, 0.1238], ["C", 0.5, 0.3333, 0.1238], ["C", 0.6667, 0.6667, 0.1238], ["C", 0.8333, 0.0, 0.1238], ["C", 0.6667, 0.1667, 0.1238], ["C", 0.8333, 0.5, 0.1238], ["C", 0.0, 0.8333, 0.1238], ["C", 0.0, 0.3333, 0.1238], ["Si", 0.1667, 0.6667, 0.1651], ["Si", 0.3333, 0.0, 0.1651], ["Si", 0.1667, 0.1667, 0.1651], ["Si", 0.3333, 0.5, 0.1651], ["Si", 0.5, 0.8333, 0.1651], ["Si", 0.5, 0.3333, 0.1651], ["Si", 0.6667, 0.6667, 0.1651], ["Si", 0.8333, 0.0, 0.1651], ["Si", 0.6667, 0.1667, 0.1651], ["Si", 0.8333, 0.5, 0.1651], ["Si", 0.0, 0.8333, 0.1651], ["Si", 0.0, 0.3333, 0.1651], ["C", 1.0, 0.5, 0.1787], ["C", 0.1667, 0.8333, 0.1787], ["C", 0.0, 0.0, 0.1787], ["C", 0.1667, 0.3333, 0.1787], ["C", 0.3333, 0.6667, 0.1787], ["C", 0.3333, 0.1667, 0.1787], ["C", 0.5, 0.5, 0.1787], ["C", 0.6667, 0.8333, 0.1787], ["C", 0.5, 1.0, 0.1787], ["C", 0.6667, 0.3333, 0.1787], ["C", 0.8333, 0.6667, 0.1787], ["C", 0.8333, 0.1667, 0.1787], ["Si", 1.0, 0.5, 0.2201], ["Si", 0.1667, 0.8333, 0.2201], ["Si", 0.0, 0.0, 0.2201], ["Si", 0.1667, 0.3333, 0.2201], ["Si", 0.3333, 0.6667, 0.2201], ["Si", 0.3333, 0.1667, 0.2201], ["Si", 0.5, 0.5, 0.2201], ["Si", 0.6667, 0.8333, 0.2201], ["Si", 0.5, 1.0, 0.2201], ["Si", 0.6667, 0.3333, 0.2201], ["Si", 0.8333, 0.6667, 0.2201], ["Si", 0.8333, 0.1667, 0.2201], ["C", 0.1667, 0.6667, 0.2338], ["C", 0.3333, 0.0, 0.2338], ["C", 0.1667, 0.1667, 0.2338], ["C", 0.3333, 0.5, 0.2338], ["C", 0.5, 0.8333, 0.2338], ["C", 0.5, 0.3333, 0.2338], ["C", 0.6667, 0.6667, 0.2338], ["C", 0.8333, 0.0, 0.2338], ["C", 0.6667, 0.1667, 0.2338], ["C", 0.8333, 0.5, 0.2338], ["C", 0.0, 0.8333, 0.2338], ["C", 0.0, 0.3333, 0.2338], ["H", 0.1667, 0.6667, 0.2572], ["H", 0.3333, 0.0, 0.2572], ["H", 0.1667, 0.1667, 0.2572], ["H", 0.3333, 0.5, 0.2572], ["H", 0.5, 0.8333, 0.2572], ["H", 0.5, 0.3333, 0.2572], ["H", 0.6667, 0.6667, 0.2572], ["H", 0.8333, 0.0, 0.2572], ["H", 0.6667, 0.1667, 0.2572], ["H", 0.8333, 0.5, 0.2572], ["H", 0.0, 0.8333, 0.2572], ["H", 0.0, 0.3333, 0.2572], ["O", 0.2708, 0.5586, 0.7314], ["O", 0.9133, 0.1524, 0.8608], ["P", 0.2577, 0.516, 0.6562], ["O", 0.5019, 0.6167, 0.8717], ["P", 0.1359, 0.4247, 0.7423], ["O", 0.2877, 0.2597, 0.901], ["O", 0.3365, 0.1842, 0.9653], ["O", 0.7102, 0.5103, 0.7518], ["O", 0.0612, 0.4599, 0.7662], ["O", 0.1999, 0.0252, 0.8105], ["O", 0.9368, 0.9063, 0.831], ["P", 0.2647, 0.2451, 0.8687], ["O", 0.0703, 0.1692, 0.8171], ["O", 0.835, 0.2932, 0.9251], ["P", 0.0861, 0.0315, 0.828], ["O", 0.9029, 0.6584, 0.7148], ["O", 0.1375, 0.8336, 0.6337], ["O", 0.854, 0.7769, 0.7634], ["O", 0.8633, 0.6996, 0.6344], ["P", 0.5604, 0.0605, 0.868], ["O", 0.3187, 0.9841, 0.9211], ["O", 0.965, 0.4709, 0.6343], ["La", 0.14, 0.6267, 0.8053], ["O", 0.0321, 0.3312, 0.7182], ["O", 0.4977, 0.8816, 0.7376], ["O", 0.6536, 0.3204, 0.6369], ["P", 0.0023, 0.8362, 0.645], ["O", 0.0984, 0.6794, 0.8589], ["O", 0.8182, 0.8507, 0.7061], ["P", 0.3313, 0.3079, 0.7541], ["O", 0.0165, 0.842, 0.6779], ["La", 0.4754, 0.1783, 0.8145], ["P", 0.8275, 0.4094, 0.9415], ["La", 0.7557, 0.8412, 0.8684], ["O", 0.1959, 0.3278, 0.7588], ["O", 0.1584, 0.83, 0.9616], ["P", 0.9345, 0.8176, 0.7095], ["O", 0.0882, 0.4874, 0.8921], ["P", 0.6768, 0.6825, 0.9516], ["O", 0.5322, 0.9978, 0.6341], ["P", 0.41, 0.9313, 0.7547], ["O", 0.7445, 0.3908, 0.7069], ["P", 0.7396, 0.5202, 0.7184], ["O", 0.1449, 0.081, 0.8611], ["O", 0.4063, 0.3743, 0.7259], ["La", 0.9044, 0.3429, 0.6774], ["O", 0.2604, 0.1092, 0.6941], ["O", 0.3282, 0.17, 0.6347], ["O", 0.1257, 0.2929, 0.9637], ["O", 0.1486, 0.5302, 0.674], ["P", 0.1637, 0.8638, 0.9271], ["La", 0.458, 0.8411, 0.9283], ["O", 0.4953, 0.076, 0.7696], ["O", 0.2909, 0.8179, 0.7734], ["P", 0.9908, 0.1505, 0.9505], ["O", 0.315, 0.5939, 0.8307], ["O", 0.175, 0.7257, 0.9146], ["O", 0.0125, 0.3727, 0.8294], ["O", 0.5157, 0.0077, 0.9643], ["O", 0.6628, 0.8098, 0.9665], ["O", 0.1803, 0.3729, 0.6358], ["P", 0.6695, 0.0021, 0.6476], ["O", 0.4099, 0.9911, 0.8552], ["O", 0.9975, 0.0204, 0.9661], ["O", 0.962, 0.4916, 0.9631], ["O", 0.5191, 0.5017, 0.6332], ["O", 0.6461, 0.5583, 0.7002], ["P", 0.7794, 0.567, 0.8253], ["O", 0.8123, 0.6859, 0.9655], ["O", 0.9224, 0.6214, 0.81], ["O", 0.3325, 0.6492, 0.6343], ["O", 0.5774, 0.6487, 0.7601], ["La", 0.5054, 0.6878, 0.716], ["O", 0.6801, 0.5956, 0.8023], ["O", 0.7934, 0.4988, 0.9212], ["O", 0.6045, 0.9685, 0.8873], ["La", 0.4714, 0.25, 0.9249], ["O", 0.8098, 0.1393, 0.6338], ["La", 0.8402, 0.3551, 0.8724], ["O", 0.3704, 0.5109, 0.675], ["O", 0.6703, 0.8657, 0.6346], ["O", 0.2499, 0.1311, 0.7498], ["O", 0.3361, 0.7123, 0.8793], ["O", 0.3423, 0.6698, 0.9633], ["P", 0.4329, 0.6794, 0.8524], ["O", 0.5853, 0.1879, 0.8895], ["O", 0.1848, 0.33, 0.8592], ["O", 0.4134, 0.3298, 0.7816], ["P", 0.1652, 0.6439, 0.8838], ["O", 0.0371, 0.8672, 0.9162], ["O", 0.071, 0.9131, 0.7278], ["P", 0.2353, 0.0385, 0.7229], ["O", 0.3962, 0.2883, 0.8506], ["O", 0.5438, 0.5346, 0.9635], ["La", 0.4696, 0.3336, 0.6696], ["O", 0.7779, 0.6386, 0.8536], ["O", 0.6895, 0.34, 0.9644], ["P", 0.0349, 0.2542, 0.8415], ["O", 0.8558, 0.1478, 0.9662], ["O", 0.9983, 0.9715, 0.6338], ["O", 0.6745, 0.7044, 0.92], ["O", 0.978, 0.1321, 0.9192], ["O", 0.5549, 0.8192, 0.8397], ["O", 0.6685, 0.1436, 0.8434], ["P", 0.7122, 0.6499, 0.7699], ["O", 0.3248, 0.9628, 0.7268], ["O", 0.6816, 0.0203, 0.6794], ["O", 0.705, 0.403, 0.8298]]}, "definitions": "The barrier for holes is the channel's valence edge less the insulator's, and that for electrons is the insulator's conduction edge less the channel's. By our own rule, the glass's valence edge passes over one filled level for every 20 anions, which in oxides usually puts it 0.2 to 0.7 eV under the highest, and with nitrogen can put it further. Its conduction edge passes over up to as many empty levels that are spread over fewer than ten atoms.", "run_times": ["r²SCAN and HSE06 on the channel's crystal (8 atoms): 8 s on 16 vCPUs (Intel Xeon).", "melt, quench and vibrations of the glass with PET-MAD, 6 runs (109 atoms): 2,513 to 5,210 s each on 4 vCPUs (AMD EPYC).", "r²SCAN relaxation of the glass in the DFT code, 6 runs (109 atoms): 321 to 1,168 s each on 16 vCPUs (AMD EPYC, Intel Xeon).", "levels of the glass in the DFT code, once with HSE06 and twice with dielectric-dependent PBE0, 6 runs (109 atoms): 305 to 1,242 s each on 16 vCPUs (AMD EPYC, Intel Xeon).", "melt and quench of the insulator on the channel with PET-MAD, 10 runs (276 atoms): 651 to 3,178 s each on 16 vCPUs (AMD EPYC, Intel Xeon).", "r²SCAN relaxation of the stack in the DFT code, 10 runs (372 atoms): 273 to 530 s each on 16 vCPUs (AMD EPYC, Intel Xeon)."]}